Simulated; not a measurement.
{"formula": "MgNi4Zn3", "space_group": "P4/mmm", "property": "plasma frequency and Fermi velocity", "method": {"name": "r²SCAN", "program": "The DFT code and BoltzTraP2 26.3.1", "known_error": "In our tests on 28 metals, its plasma frequencies missed the measured ones by 13% in the median and were mostly too high, most of all in the magnets Fe and FeSn, at 1.7 and 2.6 times the measured."}, "notes": ["BoltzTraP2 interpolated the bands from 1274 irreducible k-points. The sums over the Fermi surface are at 300 K, without spin–orbit coupling. The plasma frequency is Drude's, unscreened. All electrons are taken to have one mean free path λ, which isn't calculated. Correlations that make electrons heavier are left out."], "structure": {"cell": {"a": 3.866, "c": 6.413}, "sites": [["Mg", "1a", 0, 0, 0], ["Ni", "4i", 0, 0.5, 0.2605], ["Zn", "1b", 0, 0, 0.5], ["Zn", "1c", 0.5, 0.5, 0], ["Zn", "1d", 0.5, 0.5, 0.5]], "relaxed_in": "r²SCAN", "starting_structure": "a calculated one from the Alexandria database"}, "values": {"plasma_frequency_eV": 5.35, "rms_fermi_velocity_1e5_m_per_s": 6.89, "resistivity_times_mean_free_path_1e-16_ohm_m2": 12.2, "lowest_plasma_frequency_eV": 4.61, "highest_plasma_frequency_eV": 6.59, "resistivity_times_mean_free_path_along_best_axis_1e-16_ohm_m2": 7.96, "resistivity_times_mean_free_path_along_worst_axis_1e-16_ohm_m2": 16.7}, "ground_state": {"method": "r²SCAN", "program": "dft", "energy_above_hull_meV_per_atom": 20, "magnetic_order": "none"}, "notes_on_the_results": {"notes": ["The plasma frequency is 4.61 eV in the ab plane and 6.59 along c, with a root mean square of 5.35. On their own k-mesh, these sums have 0.28 states per eV and atom at the Fermi level.", "The resistivity times λ is 16.7 × 10⁻¹⁶ Ω m² in the ab plane and 7.96 along c, with a harmonic mean of 12.2."]}, "run_times": {"this_property": ["r²SCAN single point with band energies, 2 runs (8 atoms, 432 k-points): 15 s (bands at 84 k-points) and 20 s (bands at 196 k-points) on 4 vCPUs (AMD EPYC).", "r²SCAN single point with band energies, 5 runs (8 atoms, 432 k-points): from 9 s (bands at 320 k-points) to 17 s (bands at 1,274 k-points) on 16 vCPUs (AMD EPYC), summing to 66 s.", "BoltzTraP2, band interpolation and Boltzmann transport, 4 runs (8 atoms, 8 bands): from 14 s (196 irreducible k-points) to 31 s (1,274 irreducible k-points) on 4 vCPUs (AMD EPYC), summing to 78 s.", "Together these used 25 vCPU-minutes."]}}